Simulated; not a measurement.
{"step": "AlCpCl* → Al(Cp)* + Cl*", "abbreviations": {"Cp": "cyclopentadienyl, C5H5"}, "face": "IrAl(110)", "about": "Part of a network of reactions for the thermal atomic layer deposition of IrAl on itself. The slab was cut from the crystal at rev-vdW-DF2's lattice (a = 3.006 Å), and is 6.5 Å thick, with its lowest 50% of atoms held and Al and Ir outermost. In rev-vdW-DF2 it had the lowest surface energy, by only 1 to 3%, of 8 endings of 5 low-index faces that aren't polar, each in its smallest cell, at chemical potentials midway between those of the film's equilibria with its two neighbouring solids. In rev-vdW-DF2's tests of this slab with Cl, CO and an adatom, a finer k-mesh than the energies' moved an energy of adsorption by up to 0.04 eV (2.2%), a wider cell (where the site was the same) by 0.02 eV (1.0%), and more held layers by 0.08 eV (4.1%), where the percentages are of those energies' mean size.", "method": "Plane-wave PAW DFT in our DFT code. rev-vdW-DF2 made the structures and vibrations, from starts that learned potentials proposed, and r²SCAN+rVV10, optB88-vdW and RPBE are single points on those structures. optB88-vdW is close kin to rev-vdW-DF2, so their agreement shows little, and RPBE has no dispersion, so it binds large fragments too weakly. A star marks what is adsorbed. Each fragment is alone in its cell on a clean face, where a film that grows is crowded and rough. Energies are electronic, with no zero-point energy unless they say so. The slab is Al32Ir32, with its lowest 32 atoms held, in a cell of 1.02 nm² by 25 Å, with a dipole correction. Its k-mesh is 2×2 shifted for structures and 3×3 for energies, which are extrapolated from a Gaussian smearing of 0.2 eV. Each energy had a search for lower electronic states. rev-vdW-DF2's also tested for a magnet, and the other methods have spin only where it found one. Wavenumbers are with the slab held still, so by the reduced mass the stretch of a bond to one of its atoms is too low, by up to about half where that atom is much the lighter. Reactants and products are each at their lowest found, and apart, from runs that aren't among those timed here. Atoms count as bonded within 1.22 times the sum of their covalent radii plus 0.1 Å, and hollows of different stacking aren't told apart.", "search": "The learned potential PET-MAD began 18 scans and 40 guesses with the bonds half made, and refined the lowest, which it also tried at 24 other places. Another learned potential climbed from 32 copies of the lowest tops. DFT tried 4 of the lowest paths, and a lower one may exist. Moves between sites and conformers are taken to be faster than the step. One calculator jumped between all these structures, which is the likely cause of any warning on its trajectory's energy.", "known_errors": ["Against 15 barriers of small molecules on Ru, Rh, Ir and NiAl, derived from measurements (three are those of functionals that match molecular beams, one of them RPBE), the mean absolute error was 0.41 eV (46% of the mean size) in rev-vdW-DF2, 0.50 (55%) in r²SCAN+rVV10, 0.35 (39%) in optB88-vdW and 0.16 (18%) in RPBE. On average rev-vdW-DF2 put the 7 from the gas 0.56 eV (77%) too low, the 5 splittings on the surface 0.29 eV (31%) too low and the 3 recombinations 0.28 eV (22%) too high. In rev-vdW-DF2, 29 differences between them of over 0.2 eV (0.87 on average) were 58% off, and 86% had the right sign. So rev-vdW-DF2 missed our pass mark (0.2 eV and 25%, with differences under 50% off and 85% right in sign). RPBE met it. Trends between faces are barely tested. No measured case had a halogen, a precursor or a large ligand, or was on Mo or a silicide.", "In all 26 whole reactions that were checked against tabulated enthalpies (of metal halides, carbonyls and RuO₄), all four methods put the way from the gaseous precursor to the film too far uphill, by a mean 1.6 to 1.9 eV a molecule (47% to 57% of the mean size). Their spread doesn't show this error, and how it's shared among the steps is unknown.", "A random 162 steps were searched again on PET-MAD alone, about three times as hard and from another seed. In rev-vdW-DF2 its top was over 0.1 eV lower (about 14% of a typical barrier) in 24, and that much higher in 11. Only 10 of the lower ones were converged saddles that lead to the products, and those were at most 0.5 eV lower.", "As a test of the program alone, VASP made r²SCAN+rVV10 single points on the same structures for 1099 steps of smaller fragments without spin. Its barriers differed from our DFT code's by a mean 0.004 eV (0.6% of their mean size), and by at most 0.03."], "outcome": "The top is a saddle that was converged on DFT's forces, with a negative curvature along its mode. DFT relaxations from its two sides gave the structures before and after it. Those could stop at 0.05 eV/Å, so either may be a shelf and no true minimum.", "top_above_the_reactants_eV": {"rev-vdW-DF2": 1.18, "r²SCAN+rVV10": 1.43, "optB88-vdW": 0.95, "RPBE": 0.75, "range": "0.68 eV, 63% of their mean size (0.48 eV without RPBE)"}, "reaction_energy_eV": {"rev-vdW-DF2": 0.79, "r²SCAN+rVV10": 0.93, "optB88-vdW": 0.62, "RPBE": 0.31, "range": "0.62 eV, 94% of their mean size (0.31 eV without RPBE)", "signs": "agree"}, "rates": {"about": "By transition-state theory, at kT/h over the highest in free energy of the top and the two sides, with no tunnelling, diffusion or count of equivalent paths. Where two fragments meet, a constant is per site, and is to be multiplied by both coverages. The adsorbate's atoms vibrate harmonically on a rigid slab, with imaginary modes and those under 50 cm⁻¹ raised to that, which understates the entropy of what is loosely bound.", "°C": [200, 300, 400], "forward": {"rev-vdW-DF2_zero_point_change_to_the_top_eV": 0.01, "rev-vdW-DF2_prefactor_over_the_top_at_300_°C_per_s": "2.5e+14", "log10_rate_constant_per_s": {"rev-vdW-DF2": [1.6, 3.9, 5.5], "r²SCAN+rVV10": [-0.9, 1.8, 3.7], "optB88-vdW": [4.2, 6.0, 7.3], "RPBE": [6.2, 7.7, 8.8], "range": [7.1, 5.9, 5.1], "range_without_RPBE": [5.1, 4.2, 3.6]}}, "backward": {"rev-vdW-DF2_zero_point_change_to_the_top_eV": -0.02, "rev-vdW-DF2_prefactor_over_the_top_at_300_°C_per_s": "2.7e+12", "log10_rate_constant_per_s": {"rev-vdW-DF2": [8.4, 9.1, 9.6], "r²SCAN+rVV10": [7.3, 8.2, 8.9], "optB88-vdW": [9.1, 9.7, 10.1], "RPBE": [7.9, 8.7, 9.2], "range": [1.8, 1.5, 1.2], "range_without_RPBE": [1.8, 1.5, 1.2]}}}, "in_rev-vdW-DF2": {"apart": {"AlCpCl*": "Al to 2 Al and 2 Ir; C to 1 Ir (×4); C to 1 Al", "Al(Cp)*": "Al to 2 Al and 2 Ir", "Cl*": "Cl to 2 Al and 1 Ir"}, "along_the_path": {"before": {"eV_against_the_top_on_the_structures_mesh": -0.13, "parting_Al1–Cl12_Å": 2.26, "bonded": "Al to 2 Al and 2 Ir; Cl to 1 Al"}, "top": {"eV_against_the_top_on_the_structures_mesh": 0.0, "parting_Al1–Cl12_Å": 2.77, "bonded": "Al to 2 Al and 2 Ir; Cl to 1 Al"}, "after": {"eV_against_the_top_on_the_structures_mesh": -0.34, "parting_Al1–Cl12_Å": 3.56, "bonded": "Al to 2 Al and 2 Ir; Cl to 1 Al and 1 Ir"}}, "at_the_top": {"bonds_to_the_slab_Å": {"Al1–Ir(s)": [2.54, 2.54], "Al1–Al(s)": [2.89, 2.94], "Cl12–Al(s)": [2.33]}, "own_bonds_Å": {"Al1–C2": 2.37, "Al1–C4": 2.18, "C2–C4": 1.42, "Al1–C6": 2.18, "C4–C6": 1.44, "Al1–C8": 2.37, "C6–C8": 1.42, "Al1–C10": 2.49, "C2–C10": 1.42, "C8–C10": 1.42, "Al1–Cl12": 2.77}, "bader_charge_e": 0.45, "bader_charges_e": {"Al1": 1.97, "C2": -0.16, "C4": -0.28, "C6": -0.28, "C8": -0.16, "C10": -0.16, "Cl12": -0.8}, "work_function_eV": {"clean": 5.22, "with_it": 4.74}, "d_band_centre_of_the_bonded_atoms_when_clean_eV": -1.69, "largest_move_of_a_slab_atom_Å": 0.11, "wavenumbers_cm-1": "64i 39 50 61 84 119 127 153 185 226 227 454 589 600 782 786 813 834 838 874 890 999 1004 1051 1054 1117 1244 1333 1343 1418 1420 3123 3137 3142 3150 3160", "structure_Å": "Al1 0.00 0.00 1.91; C2 -1.79 -0.05 3.46; H3 -2.68 -0.65 3.29; C4 -0.55 -0.54 3.95; H5 -0.33 -1.56 4.25; C6 0.37 0.57 3.98; H7 1.40 0.53 4.31; C8 -0.33 1.72 3.51; H9 0.10 2.71 3.38; C10 -1.66 1.34 3.20; H11 -2.42 1.98 2.78; Cl12 2.18 -1.66 2.33; Al(s) -1.76 1.25 -0.08; Al(s) 1.83 -1.28 0.07; Ir(s) 0.88 1.19 -0.16; Ir(s) -0.83 -1.22 -0.16"}}, "doubts": ["Some of these results are doubtful; see the notes after them."], "notes_on_the_results": {"doubts": ["AlCpCl* has a ring that lies on the slab, and holds its Al by only one carbon, so it's well on the way to splitting."]}, "run_times": ["a search for a fragment's poses with the learned potential PET-MAD (76 atoms): 459 s on 16 vCPUs (AMD EPYC).", "a search for a step's saddles with the learned potential PET-MAD (76 atoms): 512 s on 16 vCPUs (AMD EPYC).", "rev-vdW-DF2 search for a saddle and its ends in our DFT code, with the learned potential PET-MAD choosing the steps, 2 runs (76 atoms): 341 to 2,384 s each on 16 vCPUs (AMD EPYC, Intel Xeon).", "rev-vdW-DF2 relaxation of a slab in our DFT code (64 atoms): 18 s on 16 vCPUs (AMD EPYC).", "rev-vdW-DF2 single point on a slab in our DFT code, with a search for lower electronic states, 3 runs (64 to 76 atoms): 13 to 326 s each on 16 vCPUs (AMD EPYC, Intel Xeon).", "r²SCAN+rVV10 single point on a slab in our DFT code, with a search for lower electronic states, 2 runs (64 to 76 atoms): 79 to 112 s each on 16 vCPUs (AMD EPYC).", "optB88-vdW single point on a slab in our DFT code, with a search for lower electronic states, 2 runs (64 to 76 atoms): 30 to 39 s each on 16 vCPUs (AMD EPYC).", "RPBE single point on a slab in our DFT code, with a search for lower electronic states, 2 runs (64 to 76 atoms): 19 to 43 s each on 16 vCPUs (AMD EPYC, Intel Xeon).", "searches for saddles and their ends with a learned potential, and not DFT (76 atoms): 34 s on one shared H100.", "rev-vdW-DF2 force constants of an adsorbate by finite differences in our DFT code, 2 runs (76 atoms): 573 to 1,698 s each on 16 vCPUs (Intel Xeon)."]}